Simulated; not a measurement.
{"formula": "AuAsS", "space_group": "Pca2_1", "property": "electronic permittivity and Born charges", "method": {"name": "HSE06 perturbation theory, with the ions held, on the structure from r²SCAN+rVV10", "program": "dft", "known_error": "In our tests of HSE06 on 19 crystals without moments, the electronic permittivity was typically 2% from the measured one, and at worst 35% too low."}, "notes": ["The indices and the reflectance, at normal incidence, hold well below the gap and above the vibrations, and the polarisability is by Clausius and Mossotti's relation. A single permittivity is a mean over directions, and the single index and the reflectance follow from the mean electronic permittivity. The principal indices are listed lowest first, and the birefringence is their spread.", "Tensors have x along a and y in the plane of a and b, and a Born tensor is that of the atom at its site's listed position, with a row for each direction of the field.", "The structure's stability wasn't tested in HSE06.", "The values leave out spin–orbit coupling."], "caution": "Some of these results are doubtful; see the notes after them.", "structure": {"cell": {"a": 7.948, "b": 5.825, "c": 5.666}, "sites": [["Au", "4a", 0.0016, 0.2494, 0], ["As", "4a", 0.0988, 0.1393, 0.4011], ["S", "4a", 0.0871, 0.6406, 0.1033]], "relaxed_in": "r²SCAN+rVV10", "starting_structure": "a calculated one from the Alexandria database"}, "values": {"electronic_permittivity": 13.0, "refractive_index": 3.61, "principal_refractive_indices": [2.755, 3.872, 4.058], "birefringence": 1.304, "reflectance_below_the_gap": 0.32, "electronic_polarisability_Å3_per_formula_unit": 12.5, "electronic_permittivity_tensor": [[7.59, 0, 0], [0, 15.0, 0], [0, 0, 16.5]], "born_charges_e": [{"site": "Au", "mean": 0.26, "tensor": [[0.5, -0.14, 0.06], [-0.18, 0.2, 0.35], [0.17, -0.38, 0.07]]}, {"site": "As", "mean": 1.51, "tensor": [[0.41, -0.09, -0.25], [-0.53, 1.84, 1.01], [-0.86, 0.73, 2.27]]}, {"site": "S", "mean": -1.76, "tensor": [[-0.9, 0.03, 0], [0.56, -2.04, -0.5], [-0.57, -0.69, -2.34]]}]}, "ground_state": {"method": "r²SCAN+rVV10", "program": "dft", "energy_above_hull_meV_per_atom": 5, "magnetic_order": "none"}, "notes_on_the_results": {"notes": ["The DFT code puts the error of ε∞ from its k-points at 0.2, or 1.5% of its mean, which is within the 5% that we allow.", "Light that passes straight through the layers has indices of 3.872 and 4.058, which differ by 0.186.", "Where the gap without exact exchange is narrow or closed, as it is here, HSE06's electronic permittivity can be far off.", "The remaining notes are on the crystal's structure and ground state.", "At its size, the gap in r²SCAN+rVV10 is typically 20 to 40% too narrow, by our tests, and can be under half the real one."]}, "run_times": {"this_property": ["HSE06 single point (12 atoms, 36 k-points): 54 s on 16 vCPUs (Intel Xeon).", "HSE06 DFPT permittivity and Born charges with their ground state (12 atoms, 36 k-points, 800-point k-mesh for the field's response in a reduced basis, 18-point k-mesh for the exact exchange in that response): 36 min on 32 vCPUs (AMD EPYC).", "Together these used 19 vCPU-hours."]}}